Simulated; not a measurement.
{"formula": "HfRuAl", "space_group": "P-62m", "property": "plasma frequency and Fermi velocity", "method": {"name": "r²SCAN", "program": "The DFT code and BoltzTraP2 26.3.1", "known_error": "In our tests on 28 metals, its plasma frequencies missed the measured ones by 13% in the median and were mostly too high, most of all in the magnets Fe and FeSn, at 1.7 and 2.6 times the measured."}, "notes": ["BoltzTraP2 interpolated the bands from 315 irreducible k-points. The sums over the Fermi surface are at 300 K, without spin–orbit coupling. The plasma frequency is Drude's, unscreened. All electrons are taken to have one mean free path λ, which isn't calculated. Correlations that make electrons heavier are left out."], "structure": {"cell": {"a": 7.288, "c": 3.255}, "sites": [["Hf", "3f", 0.3949, 0, 0], ["Ru", "1a", 0, 0, 0], ["Ru", "2d", "1/3", "2/3", 0.5], ["Al", "3g", 0.7309, 0, 0.5]], "relaxed_in": "r²SCAN", "starting_structure": "a calculated one from the Alexandria database"}, "values": {"plasma_frequency_eV": 3.41, "rms_fermi_velocity_1e5_m_per_s": 3.35, "resistivity_times_mean_free_path_1e-16_ohm_m2": 15.4, "lowest_plasma_frequency_eV": 3.27, "highest_plasma_frequency_eV": 3.68, "resistivity_times_mean_free_path_along_best_axis_1e-16_ohm_m2": 13.4, "resistivity_times_mean_free_path_along_worst_axis_1e-16_ohm_m2": 16.7}, "ground_state": {"method": "r²SCAN", "program": "dft", "energy_above_hull_meV_per_atom": 89, "magnetic_order": "none"}, "notes_on_the_results": {"notes": ["The plasma frequency is 3.27 eV in the ab plane and 3.68 along c, with a root mean square of 3.41. On their own k-mesh, these sums have 0.66 states per eV and atom at the Fermi level.", "The resistivity times λ is 16.7 × 10⁻¹⁶ Ω m² in the ab plane and 13.4 along c, with a harmonic mean of 15.4."]}, "run_times": {"this_property": ["r²SCAN single point with band energies, 2 runs (9 atoms, 432 k-points): 36 s (bands at 64 k-points) and 48 s (bands at 132 k-points) on 4 vCPUs (Intel Xeon).", "r²SCAN single point with band energies, 3 runs (9 atoms, 432 k-points): from 25 s to 37 s (both of those: bands at 320 k-points) on 16 vCPUs (Intel Xeon), summing to 88 s.", "BoltzTraP2, band interpolation and Boltzmann transport, 3 runs (9 atoms, 5 bands): from 3 s (64 irreducible k-points) to 4 s (315 irreducible k-points) on 4 vCPUs (Intel Xeon), summing to 10 s.", "Together these used 30 vCPU-minutes."]}}